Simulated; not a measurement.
{"formula": "MgZn2(AsO4)2", "space_group": "P2_1/c", "property": "point defect", "of": {"defect": "O vacancy", "site": ["O", "4e", 0.2753, 0.6365, 0.4595]}, "method": {"name": "r²SCAN supercell at one k-point, searched from several starting structures in PBEsol, corrected for its size, and set against HSE06's band edges", "program": "VASP 6.6.1, with our DFT code for the band edges and the permittivity, and pydefect 0.10.1 for the correction", "known_error": "Seven anion vacancies' levels were 0.6 eV from measured ones on average; formation energies were 0.5 eV off for Schottky and Frenkel pairs, nearly all in halides, and a like calculation of neutral oxygen vacancies was 0.8 eV off."}, "notes": ["The remaining notes are on the crystal's structure and ground state.", "The gap in r²SCAN is typically 20 to 30% too narrow, by our tests."], "caution": "Some of these results are doubtful; see the notes after them.", "structure": {"cell": {"a": 5.296, "b": 8.401, "c": 8.871, "beta": 119.76}, "sites": [["Mg", "2a", 0, 0, 0], ["Zn", "4e", 0.0175, 0.1388, 0.6127], ["As", "4e", 0.3536, 0.6939, 0.3062], ["O", "4e", 0.1762, 0.6278, 0.7436], ["O", "4e", 0.2132, 0.5668, 0.1357], ["O", "4e", 0.2753, 0.6365, 0.4595], ["O", "4e", 0.2847, 0.1982, 0.1155]], "relaxed_in": "r²SCAN", "starting_structure": "a calculated one from the Materials Project"}, "values": {"host_band_gap_eV": 4.89, "stable_charges": [2, 0], "further_charges_may_be_stable": true, "transition_levels": [{"charges": "+2/0", "above_valence_band_eV": 2.18, "below_conduction_band_eV": 2.71}], "formation_energy_with_fermi_level_at_valence_band_top_eV": {"+2": -3.3, "+1": -0.6, "0": 1.06}, "formation_energy_with_fermi_level_in_mid_gap_eV": 1.06, "growth_for_these_energies": {"favours_the_defect": "most", "chemical_potentials_from_elements_at_0_K_eV": {"O": -1.67}, "in_equilibrium_with": ["solid Mg₃(AsO₄)₂ from the Materials Project", "solid Zn₃As₂O₆ from the Materials Project"]}, "opposite_growth": {"chemical_potentials_from_elements_at_0_K_eV": {"O": -1.1}, "in_equilibrium_with": ["O₂ gas at 1000 K and 1 bar"], "adds_to_formation_energy_eV": 0.57}}, "ground_state": {"method": "r²SCAN", "program": "our DFT code", "energy_above_hull_meV_per_atom": 0, "magnetic_order": "none"}, "notes_on_the_results": {"notes": ["Charges from +2 to 0 were calculated, in a supercell of 78 atoms whose images lie 9.9 Å apart. There, at one mean-value k-point, away from Γ, VASP relaxed ten defect structures with PBEsol, and then, with r²SCAN, the best at each charge that the defect held. A relaxation stops, often at its first step in the second functional, once it is predicted to gain under 4 meV more in the first or 8 meV in the second, and that gain is counted. One that runs out of steps may have up to 50 meV left. The size correction (after Kumagai and Oba) uses a static permittivity of 6.4 to 8.3 by axis. Of three sites it is on the one that is lowest at a charge of +2, by 0.22 and 1.76 eV in PBEsol. Its other charges were started only there, and on another site its levels may differ. Of the four sites that O has, only three were calculated.", "Aligned by the mean electrostatic potential, HSE06's valence-band top lies 0.90 eV below r²SCAN's, and its conduction-band bottom 0.44 eV above r²SCAN's, whose gap is 3.55 eV with the supercell's settings. Unless it is said below, a deep level stays put while those edges move, so its depth changes by that edge's shift.", "The level (+2/0) takes more than one electron at once (negative U), and there the charge +1 lies 0.52 eV higher.", "At a charge of +2, one As atom nearby moves 1.1 Å away from the site, and then has 4 O at 1.67 to 1.84 Å. At a charge of 0, its nearest As (at first 1.68 Å away) moves about 0.35 Å inwards, and its nearest Mg (at first 2.02 Å away) moves about 0.15 Å outwards.", "No run was made at a negative charge, since the search stops where PBEsol shows no level of the defect's own for more electrons, so such a state isn't ruled out.", "O₂ is taken as no richer than at 1000 K and 1 bar, and all else is at 0 K. With the Fermi level less than 1.65 eV above the valence-band top its energy is below zero, so it would form until it had pushed the Fermi level back.", "Only the nearest neighbours are listed, so longer bonds may be left out. HSE06 often makes so wide a gap too narrow, by a few tenths of an eV or, in the widest, by over 2 eV, so levels may lie further from one edge or both than is given, and one just inside the true gap may be missed. The edges' error also passes into the formation energies of charged states, and of those with a shallow or localised carrier."]}, "run_times": {"this_property": ["Our DFT code, r²SCAN single point (26 atoms, 36 k-points): 28 s on 4 vCPUs (Intel Xeon).", "Our DFT code, HSE06 single point with band energies (26 atoms, 20 k-points, bands at 4 k-points): 2.4 min on 16 vCPUs (Intel Xeon).", "Our DFT code, r²SCAN single point with band energies (26 atoms, 60 k-points, bands at 4 k-points): 6 s on 16 vCPUs (AMD EPYC).", "Our DFT code, r²SCAN DFPT Γ-point phonons, permittivity and Born charges with their ground state (26 atoms, 36 k-points, further k-points of its own for the field's response): 1.9 min on 16 vCPUs (Intel Xeon).", "pydefect, finite-size charge corrections, 8 runs: 3 s each on 4 vCPUs (AMD EPYC), summing to 24 s.", "Its runs, timed or not, include those on the perfect crystal, and any on an element, but not those behind its hull of competing phases."]}}